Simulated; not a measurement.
{"formula": "La2Mg4RhIr", "space_group": "Amm2", "property": "electric field gradients and quadrupole couplings", "method": {"name": "r²SCAN", "program": "dft", "known_error": "These runs use's own PAW data, which differ from the ground state's."}, "notes": ["The gradients are for atoms at rest. Vzz is the tensor's principal value of largest size. A coupling is the size of eQVzz/h, for the isotope's tabulated quadrupole moment Q (Stone, IAEA, INDC(NDS)-0833, 2021). A site's number counts its element's sites in the structure's order.", "Spin–orbit coupling is left out, which can move the gradients at and beside Ir. In our tests it moved some heavy elements' by next to nothing, and Bi's in Bi₂Se₃ by over half."], "caution": "Some of these results are doubtful; see the notes after them.", "structure": {"cell": {"a": 8.328, "b": 4.288, "c": 10.283}, "sites": [["La", "2a", 0, 0, 0], ["La", "2b", 0.5, 0, 0.1169], ["Mg", "4c", 0.1947, 0, 0.7148], ["Mg", "4c", 0.3063, 0, 0.3966], ["Rh", "2a", 0, 0, 0.2681], ["Ir", "2b", 0.5, 0, 0.8313]], "relaxed_in": "r²SCAN", "starting_structure": "a calculated one from the Open Quantum Materials Database"}, "values": {"sites": {"La1": {"Vzz_1e21_V_per_m2": 5.46, "asymmetry": 0.43, "isotope": "139La", "quadrupole_coupling_size_MHz": 27.2, "highest_NQR_line_MHz": 5.71}, "La2": {"Vzz_1e21_V_per_m2": 7.06, "asymmetry": 0.52, "isotope": "139La", "quadrupole_coupling_size_MHz": 35.2, "highest_NQR_line_MHz": 7.33}, "Mg1": {"Vzz_1e21_V_per_m2": -1.13, "asymmetry": 0.88, "isotope": "25Mg", "quadrupole_coupling_size_MHz": 5.44, "highest_NQR_line_MHz": 1.47}, "Mg2": {"Vzz_1e21_V_per_m2": 0.9, "asymmetry": 0.39, "isotope": "25Mg", "quadrupole_coupling_size_MHz": 4.35, "highest_NQR_line_MHz": 1.27}, "Rh": {"Vzz_1e21_V_per_m2": 11.8, "asymmetry": 0.51}, "Ir": {"Vzz_1e21_V_per_m2": 27.4, "asymmetry": 0.85, "Vzz_axis": "along c (towards a neighbouring La)", "isotope": "191Ir", "quadrupole_coupling_size_MHz": 540, "highest_NQR_line_MHz": 301}}}, "ground_state": {"method": "r²SCAN", "program": "dft", "energy_above_hull_meV_per_atom": 5, "magnetic_order": "none"}, "notes_on_the_results": {"notes": ["By Löwdin's projections in the DFT code, Ir's d orbitals hold 8.51 electrons, and dxy + dx²−y² − (dxz + dyz)/2 − dz² is +0.10, with z along the axis of Vzz. These counts move charge from anions to cations, so they compare only between sites with like neighbours, and to about 0.03 electron. A positive imbalance makes Vzz more positive, but uneven p orbitals, which aren't counted, often outweigh it.", "The gradient at Ir is less sure than the known error says.", "At La1, La2, Mg1, Mg2 and Rh, a coarser mesh of k-points may change the gradient by up to a quarter, or by 0.04 × 10²¹ V/m² where it is small.", "Where the asymmetry is near 1, Vzz's sign and axis say little."]}, "run_times": {"this_property": ["r²SCAN single point with electric field gradients (8 atoms, 2,240 k-points): 5.8 min on 4 vCPUs (Intel Xeon).", "r²SCAN single point with electric field gradients on a coarser k-mesh as a check (8 atoms, 1,024 k-points): 95 s on 4 vCPUs (Intel Xeon).", "r²SCAN single point (8 atoms, 480 k-points): 50 s on 4 vCPUs (AMD EPYC).", "Together these used 33 vCPU-minutes."]}}